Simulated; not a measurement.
{"formula": "Ba6Bi2SbP", "space_group": "P2_1/c", "property": "band gap", "method": {"name": "HSE06, without phonons or spin–orbit coupling, but for the values that name the coupling", "program": "dft", "known_error": "In our tests on 56 compounds of Tl, Pb or Bi, HSE06 without spin–orbit coupling missed the measured gap by 0.5 eV on average, and was usually too wide."}, "notes": ["The change that spin–orbit coupling makes to the gap is from HSE06 made self-consistent with it.", "In our tests on 16 gaps under 4 eV, HSE06 with the coupling was 0.2 eV narrower than measured on average, and it can be 1 eV narrower in an ionic crystal."], "structure": {"cell": {"a": 8.42, "b": 9.091, "c": 14.648, "beta": 125.04}, "sites": [["Ba", "4e", 0.1304, 0.181, 0.4357], ["Ba", "4e", 0.2569, 0.6978, 0.4319], ["Ba", "4e", 0.3959, 0.0655, 0.2595], ["Bi", "4e", 0.2219, 0.0799, 0.7494], ["Sb", "2a", 0, 0, 0], ["P", "2d", 0.5, 0, 0.5]], "relaxed_in": "r²SCAN+rVV10", "starting_structure": "a calculated one from the Alexandria database"}, "values": {"band_gap_eV": 1.14, "gap_type": "direct", "valence_top_at": "Γ", "conduction_bottom_at": "Γ", "least_direct_gap_eV": 1.14, "band_gap_with_spin_orbit_eV": 0.9, "least_direct_gap_with_spin_orbit_eV": 0.9}, "ground_state": {"method": "r²SCAN+rVV10", "program": "dft", "energy_above_hull_meV_per_atom": 45, "band_gap_eV": 0.94, "band_gap_with_spin_orbit_eV": 0.77, "magnetic_order": "none"}, "notes_on_the_results": {"notes": ["The coupling changes the ground state's gap by at most a third, and on average narrows its direct gaps by under a third of the least one, so the bands are taken not to be inverted by it."]}, "run_times": {"this_property": ["HSE06 single point with band energies, 2 runs (20 atoms): 33 s (8 k-points, bands at 5 k-points) and 36 s (12 k-points, bands at 7 k-points) on 32 vCPUs (AMD EPYC).", "HSE06+SOC single point (20 atoms, 12 k-points): 2.0 min on 32 vCPUs (AMD EPYC).", "Together these used 1.7 vCPU-hours."]}}